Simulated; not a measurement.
{"formula": "Rb2LiCaI5", "space_group": "Cmc2_1", "property": "electric field gradients and quadrupole couplings", "method": {"name": "r²SCAN+rVV10", "program": "dft", "known_error": "In our tests on 74 crystals, 83 quadrupole couplings of various elements lay typically 10% from the measured ones, and within 25% four times in five, though small ones can be far off."}, "notes": ["The gradients are for atoms at rest. Vzz is the tensor's principal value of largest size. A coupling is the size of eQVzz/h, for the isotope's tabulated quadrupole moment Q (Stone, IAEA, INDC(NDS)-0833, 2021). A site's number counts its element's sites in the structure's order.", "Spin–orbit coupling is left out, which can move the gradients at and beside I. In our tests it moved some heavy elements' by next to nothing, and Bi's in Bi₂Se₃ by over half.", "The remaining notes are on the crystal's structure and ground state.", "The gap of a halide in r²SCAN+rVV10 is typically 25 to 35% too narrow, by our tests.", "With spin–orbit coupling a gap in r²SCAN+rVV10 is usually too narrow, so it needn't be nearer the real one than the gap without."], "caution": "Some of these results are doubtful; see the notes after them.", "values": {"sites": {"Rb1": {"Vzz_1e21_V_per_m2": -2.58, "asymmetry": 0.96, "isotope": "87Rb", "quadrupole_coupling_size_MHz": 8.33, "highest_NQR_line_MHz": 4.76}, "Rb2": {"Vzz_1e21_V_per_m2": 1.6, "asymmetry": 0.11, "isotope": "87Rb", "quadrupole_coupling_size_MHz": 5.16, "highest_NQR_line_MHz": 2.59}, "Li": {"Vzz_1e21_V_per_m2": 0.097, "asymmetry": 0.48, "isotope": "7Li", "quadrupole_coupling_size_MHz": 0.094, "highest_NQR_line_MHz": 0.049}, "Ca": {"Vzz_1e21_V_per_m2": -1.36, "asymmetry": 0.62, "isotope": "43Ca", "quadrupole_coupling_size_MHz": 1.34, "highest_NQR_line_MHz": 0.276}, "I1": {"Vzz_1e21_V_per_m2": -7.67, "asymmetry": 0.26, "Vzz_axis": "at 59° to its shortest bond (to Li)", "isotope": "127I", "quadrupole_coupling_size_MHz": 128, "highest_NQR_line_MHz": 37.8}, "I2": {"Vzz_1e21_V_per_m2": -12.2, "asymmetry": 0.63, "Vzz_axis": "along b", "isotope": "127I", "quadrupole_coupling_size_MHz": 202, "highest_NQR_line_MHz": 56.9}, "I3": {"Vzz_1e21_V_per_m2": -5.71, "asymmetry": 0.96, "Vzz_axis": "at 27° to its shortest bond (to Li)", "isotope": "127I", "quadrupole_coupling_size_MHz": 95.0, "highest_NQR_line_MHz": 25.3}, "I4": {"Vzz_1e21_V_per_m2": 6.79, "asymmetry": 0.84, "Vzz_axis": "towards a neighbouring Ca", "isotope": "127I", "quadrupole_coupling_size_MHz": 113, "highest_NQR_line_MHz": 30.7}, "I5": {"Vzz_1e21_V_per_m2": -3.82, "asymmetry": 0.95, "Vzz_axis": "along a", "isotope": "127I", "quadrupole_coupling_size_MHz": 63.6, "highest_NQR_line_MHz": 17.0}}}, "structure": {"cell": {"a": 4.706, "b": 20.633, "c": 14.789}, "sites": [["Rb", "4a", 0, 0.111, 0], ["Rb", "4a", 0, 0.1271, 0.3668], ["Li", "4a", 0, 0.4445, 0.2508], ["Ca", "4a", 0, 0.2031, 0.6664], ["I", "4a", 0, 0.0518, 0.6529], ["I", "4a", 0, 0.2906, 0.0239], ["I", "4a", 0, 0.3088, 0.3118], ["I", "4a", 0, 0.3516, 0.6808], ["I", "4a", 0, 0.5024, 0.4119]], "relaxed_in": "r²SCAN+rVV10", "starting_structure": "a calculated one from the Alexandria database"}, "ground_state": {"method": "r²SCAN+rVV10", "program": "dft", "energy_above_hull_meV_per_atom": 4, "magnetic_order": "none"}, "notes_on_the_results": {"notes": ["By Löwdin's projections, I1's p orbital along the axis of Vzz holds 1.90 electrons, and the two across it 1.85 each on average; I2's p orbital along the axis of Vzz holds 1.90 electrons, and the two across it 1.83 each on average; I4's p orbital along the axis of Vzz holds 1.84 electrons, and the two across it 1.90 each on average. These counts move charge from anions to cations, so they compare only between sites with like neighbours, and to about 0.03 electron. In our tests an imbalance of under 0.2 electron followed the gradient poorly.", "Where the asymmetry is near 1, Vzz's sign and axis say little."]}, "run_times": {"this_property": ["r²SCAN+rVV10 single point with electric field gradients (18 atoms, 81 k-points): 32 s on 16 vCPUs (Intel Xeon).", "r²SCAN+rVV10 single point (18 atoms, 81 k-points): 31 s on 16 vCPUs (AMD EPYC).", "Together these used 17 vCPU-minutes."]}}